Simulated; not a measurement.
{"formula": "Ti3AlN", "space_group": "Pm-3m", "property": "optical response and colour of a metal", "method": {"name": "r²SCAN", "program": "dft", "known_error": "In our tests on 21 metals, its reflectance near 633 nm missed the measured one by 4 percentage points in the median, but by 19 to 28 in copper, TiN and AuAl₂, and in an earlier test by 38 in VN."}, "notes": ["The spectrum is that of independent particles, without local fields or spin–orbit coupling. The free electrons' damping isn't calculated, but taken as 0.1 eV. The transitions between bands are smeared by 0.1 eV, and their lifetimes, which would smooth peaks and dips, are left out.", "A reflectance is a flat surface's at normal incidence, and the colour is that of its mirror reflection in daylight. They and ε are means over polarisations. The film is free-standing and has that mean ε, and the sunlight is AM1.5G. The sphere is far smaller than the wavelength, and a value for a range is a mean over photon energy. The dip is the lowest clear local minimum from 390 to 750 nm, and its place is only rough.", "The lowest plasmon is taken as the first energy at which ε₁ rises through zero with an ε₂ under 2, or under 5 if that zero is sharp. The strongest peak of energy loss can lie far higher. Over 8 eV ε₁ often grazes zero, so the plasmon can be many eV wide, and another zero could have counted. Its energy hasn't been tested against measurement.", "The remaining notes are on the crystal's structure and ground state.", "A real form can lie above another if it is made at high pressure or temperature. DFT can also misrank two forms, as r²SCAN puts rutile above anatase, and hcp Co above bcc."], "values": {"unscreened_plasma_energy_of_free_electrons_eV": 2.14, "lowest_plasmon_eV": 14.42, "interband_onset_eV": null, "reflectance_percent": {"450 nm": 53, "550 nm": 55, "633 nm": 47, "650 nm": 45}, "permittivity_at_633_nm": {"ε1": 17, "ε2": 17}, "dip_in_reflectance": {"wavelength_nm": 740, "reflectance_percent": 42}, "interband_ε2": {"0.5 eV": 61, "0.75 eV": 33, "1 eV": 25, "1.25 eV": 19, "1.5 eV": 15, "2 eV": 19, "3 eV": 15, "5 eV": 6.3}, "colour_CIELAB": {"L*": 78, "a*": -6, "b*": 1, "C*": 6}, "sunlight_absorbed_by_an_opaque_piece_percent": 48, "daylight_through_a_10_nm_film_percent": 17, "absorption_of_a_small_sphere_in_water_um2_per_um3": {"400 to 700 nm": 12, "700 to 1350 nm": 6.2}, "mean_interband_ε2_from_800_to_2500_nm": 27}, "structure": {"cell": {"a": 4.111}, "sites": [["Ti", "3c", 0, 0.5, 0.5], ["Al", "1a", 0, 0, 0], ["N", "1b", 0.5, 0.5, 0.5]], "relaxed_in": "r²SCAN", "starting_structure": "a calculated one from the Materials Project"}, "ground_state": {"method": "r²SCAN", "program": "dft", "energy_above_hull_meV_per_atom": 55, "magnetic_order": "none"}, "notes_on_the_results": {"notes": ["The mean ε₁ first rises through zero at 0.97 eV, but with an ε₂ of 26 that is too damped to count as a plasmon. The lowest zero that is sharp, or has little loss, is the plasmon at 14.42 eV.", "Up to 8 eV, the mean ε₂ of the transitions between bands has local peaks of 27 at 2.2 eV and 11 at 6.0 eV. It is already over 1 at 0.3 eV, the lowest energy that is looked at, so no onset is given. A clear window, in which it stays under 1 just above the plasmon, is looked for only where the plasmon lies under 5 eV.", "Between 0.5 and 5 eV, a small sphere of it in water absorbs with its most prominent peak at 4.77 eV, where its cross-section for each volume is 69 μm² per μm³ and ε is −0.87 + 6.3i. The sphere's plasmon needs ε₁ near −3.5 and a small ε₂.", "The remaining notes are on the crystal's structure and ground state.", "The crystal lies 55 meV per atom above another structure of this formula, one built by analogy with a form of Hf₃AlN, in space group Cmcm."]}, "run_times": {"this_property": ["r²SCAN single point with independent-particle optics (5 atoms, 864 k-points, 38 empty bands): 3.4 min on 4 vCPUs (Intel Xeon)."]}}